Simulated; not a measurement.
{"formula": "InTi4N3", "space_group": "P6_3/mmc", "property": "electron–phonon coupling and superconductivity", "method": {"name": "Harmonic phonons and their coupling to the electrons by linear response in r²SCAN, without spin–orbit coupling, and then the isotropic Eliashberg equations, with an assumed μ* of 0.13, the conventional value (arXiv:cond-mat/9604124), which we take at the phonons' root mean square energy", "program": "dft", "known_error": "In our tests on 39 superconductors it gave 0.3 to 5.5 times the measured transition temperature, and typically 1.3 times, on 20 its λ was typically 1.5 times the value inferred from experiment, and a few metals that hardly superconduct, or don't, got transitions of up to 12 K."}, "notes": ["The mesh of phonons stands for a supercell 12 Å wide. The electrons' smearing of 0.4 eV, with which the phonons were calculated, can hide a weak charge-density wave. For the sums over the Fermi surface, the phonons and their coupling were interpolated onto a much denser mesh.", "A transition temperature of zero means that none was found down to 0.1 K."], "caution": "Some of these results are doubtful; see the notes after them.", "values": {"electron_phonon_coupling_lambda": 0.2, "lambda_by_the_element_that_moves": {"In": 0.02, "Ti": 0.14, "N": 0.04}, "three_lowest_branches_share_of_lambda_percent": 5, "most_strongly_coupled_share_of_the_zone_that_gives_half_of_lambda_percent": 29, "superconducting_temperature_K": 0.0, "superconducting_temperature_at_other_mu_star_K": {"0.10": 0, "0.16": 0}, "superconducting_temperature_anisotropic_K": 0.0, "sommerfeld_coefficient_with_phonon_enhancement_mJ_per_K2_per_mol_of_formula_units": 4.7, "states_of_both_spins_at_fermi_level_per_eV_per_atom": 0.21, "plasma_energy_eV": 1.7, "root_mean_square_fermi_speed_1e6_m_per_s": 0.24, "coupling_weighted_logarithmic_mean_phonon_energy_meV": 33, "coupling_weighted_root_mean_square_phonon_energy_meV": 41, "lambda_times_mean_square_phonon_energy_meV2": 320, "phonon_energy_below_which_half_of_lambda_lies_meV": 32, "highest_phonon_energy_meV": 75}, "structure": {"cell": {"a": 3.02, "c": 23.909}, "sites": [["In", "2c", "1/3", "2/3", 0.25], ["Ti", "4e", 0, 0, 0.1492], ["Ti", "4f", "1/3", "2/3", 0.0523], ["N", "2a", 0, 0, 0], ["N", "4f", "1/3", "2/3", 0.6026]], "relaxed_in": "r²SCAN", "starting_structure": "a calculated one, made by putting other elements into a structure from the Materials Project or the Crystallography Open Database and relaxing it with the learned potential PET-OMat"}, "ground_state": {"method": "r²SCAN", "program": "dft", "energy_above_hull_meV_per_atom": 0, "magnetic_order": "none"}, "notes_on_the_results": {"notes": ["The density of states is averaged over much less than 0.1 eV, and a mean over that range differs from it.", "With an eighth of the points on the mesh for the Fermi surface, λ comes out 7% higher. That is usually mostly the coarser mesh's own error, and no error bar. The density of states on the mesh for the Fermi surface is 6% above the converged one, so λ is probably about as much too high. The figure that is given for the states at the Fermi level is the converged one, and not the mesh's. The phonons' own mesh wasn't refined. At q = (0, 0, 0.5) and q = (0.5, 0, 0.5) in the reciprocal axes of the cell that is given, where a distortion would double the primitive cell, the phonons are merely interpolated, so an instability there could be missed."]}, "run_times": {"this_property": ["r²SCAN single point, 2 runs (16 atoms): 8 s (64 k-points) and 15 s (768 k-points) on 4 vCPUs (Intel Xeon 6975P-C).", "r²SCAN relaxation (16 atoms, 288 k-points, 4 steps): 19 s on 4 vCPUs (Intel Xeon 6975P-C).", "r²SCAN DFPT electron–phonon coupling with its ground state, Boltzmann resistivity and Eliashberg equations (16 atoms, 432 k-points, 16-point q-mesh, 8,192-point fine k- and q-mesh): 2.4 h on 60 vCPUs (AMD EPYC).", "Together these used 144 vCPU-hours."]}}